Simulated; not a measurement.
{"formula": "LaAlO3", "space_group": "R-3c", "property": "point defect", "of": {"defect": "Mg on La's site"}, "method": {"name": "r²SCAN supercell at one k-point, searched from several starting structures in PBEsol, corrected for its size, and set against HSE06's band edges", "program": "VASP 6.6.1, with our DFT code for the band edges and the permittivity, and pydefect 0.10.1 for the correction", "known_error": "Twenty-four acceptors' levels were 0.26 eV from measured ones on average, and mostly too deep, and localised holes were up to 0.8 eV too deep; formation energies were 0.5 eV off for Schottky and Frenkel pairs, nearly all in halides, and a like calculation of neutral oxygen vacancies was 0.8 eV off."}, "notes": ["Charges from +1 to −1 were calculated, in a supercell of 80 atoms whose images lie 10.7 Å apart. There, at one mean-value k-point, away from Γ, VASP relaxed 16 defect structures with PBEsol, and then, with r²SCAN, the best at each charge that the defect held. A relaxation stops, often at its first step in the second functional, once it is predicted to gain under 4 meV more in the first or 8 meV in the second, and that gain is counted. One that runs out of steps may have up to 50 meV left. The size correction (after Kumagai and Oba) uses a static permittivity of 26 to 29 by axis.", "The remaining notes are on the crystal's structure and ground state.", "The gap in r²SCAN is typically 20 to 30% too narrow, by our tests."], "caution": "Some of these results are doubtful; see the notes after them.", "values": {"host_band_gap_eV": 5.31, "stable_charges": [1, 0, -1], "transition_levels": [{"charges": "+1/0", "above_valence_band_eV": null, "below_conduction_band_eV": null}, {"charges": "0/-1", "above_valence_band_eV": 0.8, "below_conduction_band_eV": 4.51, "kind": "hole localised at the defect"}], "formation_energy_with_fermi_level_at_valence_band_top_eV": {"+1": 2.74, "0": 3.12, "-1": 3.91}, "formation_energy_with_fermi_level_in_mid_gap_eV": 1.26, "growth_for_these_energies": {"favours_the_defect": "most", "chemical_potentials_from_elements_at_0_K_eV": {"Mg": -4.85, "La": -8.02}, "in_equilibrium_with": ["O₂ gas at 1000 K and 1 bar", "solid MgO from the Materials Project", "solid MgAl₂O₄ from the Materials Project"]}, "unpaired_electrons": {"+1": 0, "0": 1, "-1": 0}, "capture_of_a_carrier": {"charge_before": 0, "captures": "electron", "zero_phonon_line_eV": 4.51, "relaxation_energy_eV": 0.93, "mean_phonon_energy_meV": 63, "huang_rhys_factor": 14.7, "classical_barrier_to_nonradiative_capture_eV": 3.46, "emission_peak_if_radiative_eV": 3.59, "emission_width_at_300_K_eV": 0.62}}, "structure": {"cell": {"a": 5.368, "c": 13.11}, "sites": [["La", "6a", 0, 0, 0.25], ["Al", "6b", 0, 0, 0], ["O", "18e", 0.4704, 0, 0.25]], "relaxed_in": "r²SCAN", "starting_structure": "a measured one from the Crystallography Open Database"}, "ground_state": {"method": "r²SCAN", "program": "our DFT code", "energy_above_hull_meV_per_atom": 0, "magnetic_order": "none"}, "notes_on_the_results": {"notes": ["Aligned by the mean electrostatic potential, HSE06's valence-band top lies 0.78 eV below r²SCAN's, and its conduction-band bottom 0.15 eV above r²SCAN's, whose gap is 4.38 eV with the supercell's settings. Unless it is said below, a deep level stays put while those edges move, so its depth changes by that edge's shift.", "With r²SCAN, VASP also ran the states that are stable or nearly so in a larger supercell, of 200 atoms whose images lie 14.2 Å apart, but not every run there finished and came to rest. So they all keep the first cell's energies.", "The level (+1/0) isn't settled, since if the localised hole comes out too deep, it comes out too near the valence band. The crossing (+1/−1) doesn't depend on that, and lies 0.59 eV above the valence-band top. At the level (0/−1) the hole is localised on a single O (one with 2 Al and 3 La neighbours). Its energy is taken from the orbital that it empties, in the distorted cell with that orbital filled, since r²SCAN would spread it out, and moves with the valence-band top from r²SCAN to HSE06.", "At a charge of −1, it has 5 O at 2.11 to 2.22 Å, where La had 12 O at 2.53 to 2.84 Å (of which 7 O are now 2.94 to 3.37 Å away), and lies 0.7 Å off the site. At a charge of +1, it has 8 O at 2.17 to 2.88 Å, where La had 12 O at 2.53 to 2.84 Å (of which 4 O are now 2.92 to 3.34 Å away), and lies 0.6 Å off the site, and one O atom has moved 1.3 Å towards the defect's site, and two O have formed a bond of 1.52 Å. At a charge of 0 the defect has the localised hole. 59% of its orbital is on one O, with 19% in all on two more O nearby. The first O's 2 bonds to Al, of 1.86 Å, lengthen by 0.06 Å, and its 3 bonds to La, of 2.60 to 2.69 Å, lengthen by between 0.04 and 0.18 Å.", "At a charge of 0 the defect can capture an electron from the conduction-band bottom, which frees 4.51 eV. The atoms then move, by 2.3 amu^½ Å in mass-weighted distance, and give 0.93 eV to phonons, so the emission peaks at 3.59 eV. Of that relaxation, 0.36 eV is the correction for the cell's size, mostly for the ions' polarisation beyond it. The motion and its forces are only those within the cell. By the forces that set off that motion, the phonons' mean energy is 63 meV, and so the Huang–Rhys factor is 15. That makes the band 0.57 eV wide at half its height in the cold, and 0.62 eV at 300 K. The two states' parabolas cross 3.5 eV up, which is the classical barrier to capture without light. Any error in HSE06's gap passes into these energies. Stiff modes rule the phonons' mean energy, so the Huang–Rhys factor is a lower bound. In our tests in GaN, this method's emission peaks were 0.15 to 0.9 eV too low.", "At a charge of +1 at least one starting structure didn't settle, or rearranged the whole cell, and is left out. Much of the conduction-band bottom lies on La, whose 4f levels r²SCAN misplaces, so the defect's levels are less sure than usual.", "By this method a hole also traps itself in the perfect crystal, by 0.33 eV, so no more than the rest of its depth binds it to the defect.", "These numbers aren't settled, and are only for information. Counted from the valence-band top, the runs put the level (+1/0) at 0.37 eV.", "O₂ is taken as no richer than at 1000 K and 1 bar, and all else is at 0 K. With the Fermi level less than 1.40 eV below the conduction-band bottom its energy is below zero, so it would form until it had pushed the Fermi level back.", "The charge 0 is stable by only 0.21 eV, which is within this method's error, so it may not be stable at all. This Mg has no valence electron left to give once the defect's charge is −1, so at +1 the further holes are on the host's atoms. Only the nearest neighbours are listed, so longer bonds may be left out. HSE06 often makes so wide a gap too narrow, by a few tenths of an eV or, in the widest, by over 2 eV, so levels may lie further from one edge or both than is given, and one just inside the true gap may be missed. The edges' error also passes into the formation energies of charged states, and of those with a shallow or localised carrier."]}, "run_times": {"this_property": ["Our DFT code, r²SCAN single point (10 atoms, 108 k-points): 4 s on 4 vCPUs (AMD EPYC).", "Our DFT code, HSE06 single point with band energies (10 atoms, 4×4×4 k-mesh, bands at 1 k-point): 13 s on 16 vCPUs (AMD EPYC).", "Our DFT code, r²SCAN single point with band energies (10 atoms, 6×6×6 k-mesh, bands at 4 k-points): 5 s on 4 vCPUs (AMD EPYC).", "Our DFT code, r²SCAN DFPT Γ-point phonons, permittivity and Born charges with their ground state (10 atoms, 108 k-points, further k-points of its own for the field's response): 20 s on 16 vCPUs (Intel Xeon).", "pydefect, finite-size charge corrections, 32 runs: 1 to 4 s each on 4 vCPUs, summing to 96 s.", "Its runs, timed or not, include those on the perfect crystal, and any on an element, but not those behind its hull of competing phases."]}}